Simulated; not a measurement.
{"material": "amorphous Al₀.₈Sc₀.₂O₁.₅ on monolayer WSe₂", "family": "amorphous insulators on monolayer channels", "design": {"channel": "WSe2", "host": "Al", "guest": "Sc", "share": 0.2, "nitrogen": 0}, "what": "one periodic stack of amorphous Al₀.₈Sc₀.₂O₁.₅ and monolayer WSe₂, with two interfaces", "formula": "Al45Sc11W12H8O88Se24", "method": "A stack is periodic, with one perfect trigonal prismatic sheet of 12 formula units between the two faces of a film of the insulator. The film was melted and quenched alone by the learned potential PET-MAD, with every mass set to 25 u, and four hydrogens on each face, which extra anions balance (two H₂O in an oxide). Restraints kept it within 21 Å, the anions apart, and each hydrogen on an anion near its face. That potential, with D3's dispersion, laid the sheet on the film and set the stack's height. Then r²SCAN+rVV10 relaxed its atoms for up to about eight steps at Γ, and r²SCAN at one other k-point lined up the sheet and the film's middle by the potentials at their atoms. The insulator's edges are medians over 6 cells of the glass alone, which PET-MAD quenched and r²SCAN relaxed. They are from PBE0 with 1/ε∞ of exact exchange, in one snapshot of PET-MAD's zero-point and 300 K vibrations. The sheet is cut from the 2H crystal, as r²SCAN+rVV10 relaxes that. Its edges are the free sheet's in HSE06, each moved as spin–orbit coupling moves r²SCAN's. The code is our DFT code, but for the crystal, the spin–orbit shifts and the glass's ε∞, which are VASP's.", "check_against_measurements": {"summary": "This method failed its check, against 20 barriers for holes by photoemission on MoS₂ and WS₂ of one or more layers. A change of insulator was 1.31 eV off (root mean square), where 0.5 was allowed and predicting no change gives 1.28. The values were 1.0 eV off, and the worst, one each of TiO₂ and ZnO, 2.5 eV. Three changes of channel on silica were 0.95 eV off, against 0.57. Six conduction edges by internal photoemission were from 0.4 eV too low to 1.4 eV too high. These figures are from before hydrogen was tethered to the anions in the melt. The channel's gap, which the barrier for electrons subtracts, is unchecked, as are the density, the permittivity and the bonds.", "properties": {}}, "caveats": ["The barriers rest on the dipoles of the film's faces, which the potential and the assumed amount of hydrogen set, and the standard errors leave that out. The potential feels no long-range field, and nothing keeps a film unpolarised. So a stack's barriers are for the film's middle, between faces whose own can differ by 2 eV. An insulator that is grown on a sheet may meet it quite differently, and its screening of the sheet's gap isn't included.", "A stack has a gap if r²SCAN gives it over 0.3 eV at its one k-point. The others are averaged in, and the mean is unsound if they are the majority.", "By our own rule, a cell is partly crystallised if its cations' strongest Bragg peak is over half a perfect crystal's. Glassy ones have 0.15 to 0.4 of it, and some lie between.", "The hybrid's gaps of these glasses can miss those of real films by about 2 eV either way. Silica's is 9.9 eV against a measured 8.9 (Afanas'ev and Stesmans, 2000).", "The quick quench leaves defects in some films, such as molecules of water, or silicon with under four anions."], "this_stack": {"electron_barrier_ev": 2.104, "hole_barrier_ev": 3.114, "r2scan_gap_at_one_k_point_ev": 2.282}, "mean_of_all_stacks": {"electron_barrier_ev": 1.637, "hole_barrier_ev": 3.582, "percent_with_a_gap": 100.0}, "partly_crystallised": false, "strongest_bragg_peak_of_the_cations": 0.243, "closest_pair_across_without_hydrogen": {"atoms": "Se–O", "angstrom": 3.1}, "hydrogens_on_no_anion": 0, "oxygens_with_two_or_more_hydrogens": 0, "quench_ps": 14.1, "structure_from_learned_potential": {"lattice_angstrom": [[11.424, 0.0, 0.0], [-5.712, 9.894, 0.0], [0.0, 0.0, 24.999]], "sites_fractional": [["W", 0.1661, 0.6446, 0.0612], ["Se", 0.8327, 0.3105, 0.9939], ["Se", 0.8316, 0.3111, 0.1264], ["W", 0.331, 0.9776, 0.0609], ["Se", 0.0018, 0.6462, 0.9949], ["Se", 0.9977, 0.6444, 0.1272], ["W", 0.1649, 0.1447, 0.06], ["Se", 0.833, 0.8119, 0.9931], ["Se", 0.8311, 0.8115, 0.1263], ["W", 0.3313, 0.4771, 0.0601], ["Se", 0.9989, 0.145, 0.9931], ["Se", 0.9983, 0.1443, 0.1267], ["W", 0.4986, 0.8111, 0.0606], ["Se", 0.1656, 0.4786, 0.994], ["Se", 0.1651, 0.4768, 0.1273], ["W", 0.4941, 0.3077, 0.0592], ["Se", 0.1652, 0.9778, 0.9937], ["Se", 0.1651, 0.9787, 0.1275], ["W", 0.6651, 0.6467, 0.0593], ["Se", 0.3302, 0.3111, 0.9926], ["Se", 0.3312, 0.3105, 0.1267], ["W", 0.8321, 0.9783, 0.0598], ["Se", 0.4977, 0.6445, 0.9932], ["Se", 0.4987, 0.6435, 0.1266], ["W", 0.6642, 0.1436, 0.0603], ["Se", 0.3316, 0.8107, 0.9944], ["Se", 0.3324, 0.8118, 0.1274], ["W", 0.8344, 0.4782, 0.0597], ["Se", 0.4962, 0.1417, 0.9936], ["Se", 0.498, 0.1451, 0.127], ["W", 0.9988, 0.8122, 0.0606], ["Se", 0.665, 0.4779, 0.9938], ["Se", 0.6632, 0.4751, 0.1229], ["W", 0.9994, 0.311, 0.0603], ["Se", 0.6647, 0.9773, 0.9936], ["Se", 0.6655, 0.9782, 0.1267], ["O", 0.7226, 0.3308, 0.4815], ["Al", 0.2181, 0.2327, 0.3693], ["O", 0.2508, 0.3544, 0.7727], ["Al", 0.2082, 0.3126, 0.6377], ["O", 0.8998, 0.0827, 0.741], ["Al", 0.9743, 0.3585, 0.8046], ["Al", 0.482, 0.7784, 0.6912], ["O", 0.3689, 0.3944, 0.3841], ["O", 0.8777, 0.5937, 0.8827], ["O", 0.307, 0.8662, 0.5309], ["O", 0.5437, 0.2002, 0.6943], ["Al", 0.8838, 0.447, 0.5161], ["Al", 0.2364, 0.7919, 0.679], ["O", 0.6087, 0.3845, 0.3843], ["O", 0.3344, 0.0674, 0.6148], ["Al", 0.581, 0.2897, 0.5254], ["Al", 0.5193, 0.8031, 0.3275], ["O", 0.4239, 0.0416, 0.4184], ["O", 0.256, 0.9226, 0.3125], ["Sc", 0.0575, 0.2407, 0.4739], ["O", 0.8708, 0.4079, 0.5855], ["O", 0.8096, 0.9461, 0.6383], ["O", 0.8496, 0.7078, 0.6168], ["O", 0.1335, 0.2649, 0.321], ["Al", 0.1389, 0.7384, 0.5502], ["O", 0.8824, 0.5403, 0.4092], ["O", 0.1317, 0.1525, 0.4266], ["O", 0.8704, 0.725, 0.4593], ["O", 0.594, 0.3046, 0.5939], ["Al", 0.0319, 0.6517, 0.8434], ["O", 0.1351, 0.7729, 0.6227], ["O", 0.2592, 0.4125, 0.4948], ["O", 0.5247, 0.1131, 0.5124], ["Al", 0.266, 0.4047, 0.8433], ["O", 0.2321, 0.576, 0.4422], ["O", 0.5698, 0.7141, 0.6556], ["O", 0.5342, 0.5363, 0.7581], ["O", 0.2485, 0.0765, 0.5075], ["Al", 0.8101, 0.5877, 0.2889], ["Al", 0.9021, 0.9988, 0.5741], ["Al", 0.6738, 0.2355, 0.8203], ["Al", 0.5639, 0.6414, 0.8194], ["O", 0.3956, 0.5696, 0.842], ["Al", 0.9156, 0.2825, 0.5917], ["O", 0.72, 0.6473, 0.3275], ["Al", 0.4637, 0.3276, 0.3399], ["O", 0.3826, 0.6661, 0.3611], ["O", 0.6484, 0.5853, 0.8609], ["Al", 0.0247, 0.0402, 0.7217], ["O", 0.6152, 0.9449, 0.7047], ["O", 0.2608, 0.2559, 0.8619], ["Al", 0.0984, 0.8234, 0.3365], ["Al", 0.3137, 0.9796, 0.4789], ["O", 0.0987, 0.691, 0.7213], ["O", 0.0114, 0.0878, 0.5199], ["Al", 0.1179, 0.8733, 0.7542], ["O", 0.993, 0.8681, 0.3705], ["Al", 0.3836, 0.7906, 0.5712], ["O", 0.6216, 0.5169, 0.66], ["O", 0.0707, 0.3343, 0.624], ["O", 0.2909, 0.935, 0.7256], ["O", 0.1513, 0.8663, 0.4498], ["O", 0.9604, 0.5071, 0.8022], ["Al", 0.6766, 0.298, 0.345], ["Al", 0.5049, 0.1472, 0.6278], ["O", 0.5432, 0.853, 0.5418], ["O", 0.0584, 0.0045, 0.6054], ["O", 0.7239, 0.6038, 0.2327], ["O", 0.6852, 0.3875, 0.7955], ["Sc", 0.7074, 0.999, 0.7775], ["O", 0.5852, 0.0511, 0.6087], ["O", 0.0707, 0.8008, 0.8157], ["Al", 0.8533, 0.7189, 0.5342], ["Al", 0.9624, 0.5429, 0.3475], ["Al", 0.0148, 0.6974, 0.4409], ["Al", 0.2137, 0.6149, 0.3773], ["O", 0.8176, 0.4817, 0.6972], ["O", 0.138, 0.0453, 0.7703], ["O", 0.3692, 0.6581, 0.7339], ["O", 0.3168, 0.1653, 0.3519], ["O", 0.2328, 0.6333, 0.5593], ["Al", 0.0137, 0.2977, 0.3427], ["O", 0.557, 0.0807, 0.7916], ["Al", 0.4973, 0.5467, 0.6325], ["O", 0.0285, 0.8093, 0.5464], ["O", 0.854, 0.1807, 0.3141], ["Al", 0.9683, 0.5226, 0.7299], ["O", 0.8341, 0.2033, 0.6579], ["Al", 0.3806, 0.3914, 0.5327], ["O", 0.3479, 0.4459, 0.6701], ["O", 0.5252, 0.2026, 0.3124], ["Al", 0.0245, 0.8396, 0.6227], ["Al", 0.1711, 0.516, 0.507], ["Al", 0.2259, 0.0945, 0.5754], ["O", 0.4724, 0.5425, 0.5656], ["O", 0.0095, 0.3825, 0.7343], ["O", 0.6671, 0.3105, 0.8846], ["O", 0.7953, 0.8373, 0.5405], ["O", 0.6787, 0.8771, 0.3559], ["O", 0.665, 0.0264, 0.4662], ["O", 0.8164, 0.2155, 0.8172], ["Sc", 0.6714, 0.838, 0.4852], ["O", 0.4816, 0.4242, 0.2837], ["O", 0.5361, 0.7105, 0.2683], ["O", 0.0725, 0.4754, 0.3423], ["Sc", 0.0534, 0.976, 0.4618], ["O", 0.501, 0.3688, 0.4953], ["O", 0.4748, 0.9212, 0.3096], ["Al", 0.5896, 0.5893, 0.2789], ["Al", 0.9795, 0.2411, 0.6947], ["O", 0.8402, 0.9473, 0.4372], ["O", 0.0025, 0.3699, 0.516], ["O", 0.1176, 0.6978, 0.3786], ["O", 0.9922, 0.8724, 0.6998], ["Sc", 0.762, 0.4854, 0.6212], ["Al", 0.7129, 0.0347, 0.6464], ["Al", 0.7087, 0.4783, 0.8561], ["O", 0.8084, 0.1059, 0.5638], ["O", 0.653, 0.8183, 0.8006], ["Al", 0.5954, 0.1317, 0.4448], ["O", 0.8072, 0.4357, 0.3093], ["O", 0.4122, 0.221, 0.7702], ["Sc", 0.6961, 0.5028, 0.4475], ["O", 0.2769, 0.2704, 0.5828], ["O", 0.1534, 0.6354, 0.881], ["O", 0.3752, 0.798, 0.6438], ["O", 0.0373, 0.6082, 0.4988], ["Al", 0.4411, 0.0918, 0.7459], ["O", 0.1093, 0.1913, 0.6859], ["O", 0.9565, 0.2422, 0.4088], ["O", 0.7788, 0.5397, 0.5321], ["Al", 0.2637, 0.2067, 0.7961], ["O", 0.106, 0.4019, 0.8522], ["Sc", 0.5904, 0.3954, 0.7295], ["Sc", 0.399, 0.545, 0.4261], ["O", 0.603, 0.6613, 0.4423], ["O", 0.9827, 0.6768, 0.2984], ["Sc", 0.759, 0.7607, 0.6714], ["Sc", 0.7986, 0.7947, 0.3867], ["Al", 0.3889, 0.0591, 0.3452], ["O", 0.6937, 0.1876, 0.3874], ["Al", 0.3678, 0.5053, 0.7396], ["Al", 0.6282, 0.0368, 0.5397], ["Sc", 0.7824, 0.0683, 0.3921], ["H", 0.6996, 0.5476, 0.2006], ["H", 0.4661, 0.6841, 0.2417], ["H", 0.3819, 0.8893, 0.2971], ["H", 0.8517, 0.1413, 0.2801], ["H", 0.6927, 0.2927, 0.9191], ["H", 0.1272, 0.4945, 0.8676], ["H", 0.247, 0.6887, 0.8706], ["H", 0.8674, 0.6688, 0.8944]]}, "structure_after_r2scan": {"lattice_angstrom": [[11.424, 0.0, 0.0], [-5.712, 9.894, 0.0], [0.0, 0.0, 24.999]], "sites_fractional": [["W", 0.193, 0.6133, 0.0607], ["Se", 0.8596, 0.2803, 0.9931], ["Se", 0.86, 0.279, 0.1273], ["W", 0.3587, 0.9454, 0.0604], ["Se", 0.0267, 0.6128, 0.9945], ["Se", 0.0264, 0.6135, 0.1279], ["W", 0.193, 0.1138, 0.0598], ["Se", 0.8595, 0.7802, 0.9934], ["Se", 0.8604, 0.7823, 0.1269], ["W", 0.3596, 0.4455, 0.0601], ["Se", 0.0266, 0.1138, 0.9926], ["Se", 0.0263, 0.1134, 0.1268], ["W", 0.5254, 0.7797, 0.0604], ["Se", 0.1933, 0.447, 0.9934], ["Se", 0.1926, 0.4454, 0.127], ["W", 0.5223, 0.2774, 0.0602], ["Se", 0.1922, 0.9458, 0.9933], ["Se", 0.1927, 0.947, 0.1271], ["W", 0.6925, 0.6156, 0.0606], ["Se", 0.3587, 0.2796, 0.9924], ["Se", 0.358, 0.2789, 0.1275], ["W", 0.8601, 0.9477, 0.0598], ["Se", 0.5258, 0.6135, 0.9932], ["Se", 0.5247, 0.6127, 0.1272], ["W", 0.693, 0.1138, 0.0603], ["Se", 0.3587, 0.7788, 0.9935], ["Se", 0.3593, 0.7798, 0.1276], ["W", 0.8613, 0.4463, 0.0607], ["Se", 0.525, 0.1117, 0.9937], ["Se", 0.5252, 0.1123, 0.1272], ["W", 0.0259, 0.7796, 0.0606], ["Se", 0.6927, 0.4481, 0.9954], ["Se", 0.6911, 0.444, 0.1253], ["W", 0.0258, 0.2794, 0.0599], ["Se", 0.692, 0.9465, 0.9933], ["Se", 0.6933, 0.9471, 0.1269], ["O", 0.7124, 0.3364, 0.4811], ["Al", 0.2098, 0.2425, 0.3698], ["O", 0.2422, 0.3593, 0.7737], ["Al", 0.1995, 0.3202, 0.638], ["O", 0.8911, 0.0862, 0.741], ["Al", 0.9654, 0.3628, 0.8053], ["Al", 0.474, 0.7835, 0.6922], ["O", 0.3607, 0.4046, 0.3839], ["O", 0.8696, 0.5932, 0.8839], ["O", 0.3029, 0.8747, 0.5314], ["O", 0.5371, 0.2068, 0.6944], ["Al", 0.8765, 0.4539, 0.5147], ["Al", 0.2292, 0.7971, 0.6791], ["O", 0.603, 0.3988, 0.384], ["O", 0.3263, 0.0771, 0.6161], ["Al", 0.5721, 0.2983, 0.5256], ["Al", 0.5174, 0.8115, 0.324], ["O", 0.4222, 0.0561, 0.4195], ["O", 0.2583, 0.9309, 0.3168], ["Sc", 0.05, 0.2482, 0.4742], ["O", 0.8598, 0.4115, 0.584], ["O", 0.7998, 0.9518, 0.6378], ["O", 0.8429, 0.7148, 0.6161], ["O", 0.1243, 0.2706, 0.3209], ["Al", 0.1347, 0.7465, 0.5502], ["O", 0.876, 0.5511, 0.4101], ["O", 0.1261, 0.1616, 0.4274], ["O", 0.869, 0.7387, 0.4594], ["O", 0.5852, 0.3132, 0.594], ["Al", 0.0245, 0.6567, 0.8444], ["O", 0.1282, 0.7783, 0.6228], ["O", 0.2532, 0.4227, 0.494], ["O", 0.5175, 0.1215, 0.5133], ["Al", 0.2571, 0.4088, 0.8443], ["O", 0.23, 0.5888, 0.4414], ["O", 0.5625, 0.719, 0.6574], ["O", 0.5247, 0.5403, 0.7588], ["O", 0.2433, 0.0853, 0.5084], ["Al", 0.8093, 0.5988, 0.2878], ["Al", 0.8953, 0.0067, 0.5742], ["Al", 0.6632, 0.2392, 0.8194], ["Al", 0.5559, 0.6452, 0.82], ["O", 0.3878, 0.5731, 0.843], ["Al", 0.9063, 0.2882, 0.5925], ["O", 0.7181, 0.6602, 0.3243], ["Al", 0.4566, 0.3382, 0.34], ["O", 0.3807, 0.6796, 0.3601], ["O", 0.6418, 0.59, 0.8612], ["Al", 0.0181, 0.0459, 0.7219], ["O", 0.6067, 0.9508, 0.705], ["O", 0.2533, 0.2606, 0.8624], ["Al", 0.097, 0.834, 0.3378], ["Al", 0.3116, 0.9908, 0.4802], ["O", 0.0915, 0.698, 0.7218], ["O", 0.005, 0.0947, 0.5201], ["Al", 0.1093, 0.8758, 0.7543], ["O", 0.9907, 0.8799, 0.3703], ["Al", 0.3789, 0.7974, 0.5712], ["O", 0.6163, 0.5243, 0.6611], ["O", 0.0623, 0.3419, 0.6242], ["O", 0.283, 0.9403, 0.7255], ["O", 0.1488, 0.8767, 0.4502], ["O", 0.9552, 0.5134, 0.8026], ["Al", 0.6713, 0.3107, 0.3459], ["Al", 0.4973, 0.1551, 0.6278], ["O", 0.5385, 0.8615, 0.5414], ["O", 0.0501, 0.0105, 0.6059], ["O", 0.7165, 0.5984, 0.2305], ["O", 0.6828, 0.3954, 0.7951], ["Sc", 0.6991, 0.0039, 0.778], ["O", 0.578, 0.0589, 0.6088], ["O", 0.0587, 0.804, 0.8158], ["Al", 0.849, 0.728, 0.5342], ["Al", 0.9578, 0.5533, 0.3486], ["Al", 0.011, 0.7074, 0.4415], ["Al", 0.2113, 0.6269, 0.3764], ["O", 0.8138, 0.4886, 0.6963], ["O", 0.132, 0.0504, 0.7701], ["O", 0.359, 0.6622, 0.734], ["O", 0.309, 0.1763, 0.3523], ["O", 0.228, 0.6409, 0.5587], ["Al", 0.0071, 0.3075, 0.3421], ["O", 0.5469, 0.0844, 0.7911], ["Al", 0.49, 0.5516, 0.6338], ["O", 0.0241, 0.8173, 0.5465], ["O", 0.8472, 0.1914, 0.3135], ["Al", 0.9623, 0.5284, 0.7305], ["O", 0.8257, 0.2085, 0.6584], ["Al", 0.372, 0.3998, 0.5328], ["O", 0.3407, 0.4501, 0.6711], ["O", 0.5189, 0.2136, 0.3142], ["Al", 0.0183, 0.8462, 0.6224], ["Al", 0.1637, 0.5256, 0.5056], ["Al", 0.218, 0.1029, 0.576], ["O", 0.465, 0.5488, 0.567], ["O", 0.0008, 0.3866, 0.735], ["O", 0.6466, 0.3086, 0.8829], ["O", 0.7904, 0.8457, 0.5399], ["O", 0.6739, 0.886, 0.3554], ["O", 0.6612, 0.0388, 0.4665], ["O", 0.8065, 0.2201, 0.8169], ["Sc", 0.6686, 0.8484, 0.4843], ["O", 0.4737, 0.4328, 0.2837], ["O", 0.5385, 0.7206, 0.2659], ["O", 0.0683, 0.4858, 0.3426], ["Sc", 0.0481, 0.9838, 0.4622], ["O", 0.4937, 0.3789, 0.4953], ["O", 0.4819, 0.93, 0.2997], ["Al", 0.586, 0.5956, 0.2758], ["Al", 0.9706, 0.2455, 0.6953], ["O", 0.8347, 0.9573, 0.4363], ["O", 0.9958, 0.379, 0.5144], ["O", 0.1118, 0.7061, 0.3798], ["O", 0.9833, 0.8771, 0.6998], ["Sc", 0.7561, 0.4928, 0.6211], ["Al", 0.7037, 0.0403, 0.647], ["Al", 0.6996, 0.4809, 0.8567], ["O", 0.8023, 0.1142, 0.5636], ["O", 0.643, 0.8215, 0.7998], ["Al", 0.5951, 0.1482, 0.4462], ["O", 0.8035, 0.4468, 0.3101], ["O", 0.4056, 0.2274, 0.7705], ["Sc", 0.6887, 0.5168, 0.4477], ["O", 0.2669, 0.2783, 0.5825], ["O", 0.1488, 0.6434, 0.8811], ["O", 0.3686, 0.8037, 0.644], ["O", 0.0328, 0.6163, 0.4988], ["Al", 0.4323, 0.0971, 0.7455], ["O", 0.101, 0.1974, 0.686], ["O", 0.951, 0.2507, 0.4081], ["O", 0.7738, 0.5485, 0.5308], ["Al", 0.2564, 0.2119, 0.7966], ["O", 0.0965, 0.4055, 0.8534], ["Sc", 0.5827, 0.401, 0.73], ["Sc", 0.3951, 0.5562, 0.4255], ["O", 0.6019, 0.6688, 0.4415], ["O", 0.981, 0.6883, 0.299], ["Sc", 0.753, 0.7682, 0.671], ["Sc", 0.7956, 0.8062, 0.3848], ["Al", 0.3832, 0.0736, 0.3483], ["O", 0.6899, 0.2009, 0.3878], ["Al", 0.3588, 0.5101, 0.7404], ["Al", 0.6218, 0.0452, 0.5398], ["Sc", 0.775, 0.078, 0.3914], ["H", 0.692, 0.5336, 0.2014], ["H", 0.4857, 0.7155, 0.235], ["H", 0.3889, 0.9074, 0.2928], ["H", 0.8417, 0.1514, 0.2792], ["H", 0.6241, 0.2691, 0.9181], ["H", 0.1182, 0.4975, 0.8687], ["H", 0.2422, 0.6934, 0.8702], ["H", 0.8587, 0.6662, 0.8982]]}, "definitions": "The barrier for holes is the channel's valence edge less the insulator's, and that for electrons is the insulator's conduction edge less the channel's. By our own rule, the glass's valence edge passes over one filled level for every 20 anions, which in oxides usually puts it 0.2 to 0.7 eV under the highest, and with nitrogen can put it further. Its conduction edge passes over up to as many empty levels that are spread over fewer than ten atoms.", "run_times": ["r²SCAN and HSE06 on the channel in our DFT code, 2 runs (3 to 12 atoms): 24 to 45 s each on 16 vCPUs (AMD EPYC, Intel Xeon).", "melt, quench and vibrations of the glass with PET-MAD, 6 runs (125 atoms): 2,991 to 3,122 s each on 4 vCPUs (AMD EPYC).", "r²SCAN relaxation of the glass in our DFT code, 6 runs (125 atoms): 108 to 453 s each on 16 vCPUs (AMD EPYC, Intel Xeon).", "levels of the glass in our DFT code, once with HSE06 and twice with dielectric-dependent PBE0, 6 runs (125 atoms): 178 to 411 s each on 16 vCPUs (AMD EPYC, Intel Xeon).", "melt and quench of the film with PET-MAD, 16 runs (152 atoms): 2,308 to 3,425 s each on 4 vCPUs (AMD EPYC).", "relaxation of the sheet on the film with PET-MAD and D3, 16 runs (188 atoms): 581 to 938 s each on 4 vCPUs (AMD EPYC).", "r²SCAN+rVV10 relaxation of the stack in our DFT code, 16 runs (188 atoms): 78 to 265 s each on 16 vCPUs (AMD EPYC, Intel Xeon)."]}